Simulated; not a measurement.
{"formula": "ScZrCoZn", "space_group": "F-43m", "property": "orbital make-up of the electronic states", "method": {"name": "r²SCAN, with Löwdin's projections of the states", "program": "our DFT code", "known_error": "In our tests on 61 crystals, our DFT code and VASP agreed within 0.05 eV on a centre and 1 point on a share nine times in ten, but another choice of orbitals often changes a share by 10 to 60% of itself, and typically moves a centre by 0.1 eV, or by 0.3 for an early metal's d and 0.7 for a metal's p."}, "notes": ["Our DFT code projects the states on free atoms' orbitals, made orthogonal by Löwdin's method, and our own script averages over energy, so counts and shares are approximate.", "A shell's centre is the mean energy of the middle 80% of its filled states, over all its element's atoms, and its marks are the means around their 10% and 90% points. Its count includes its share of the bonds, so a formally empty shell has one too.", "In our tests against measurement (in arXiv:1505.05245 and arXiv:2007.11150), r²SCAN put the d states of Zn and Cd 1.6 to 3.2 eV too high.", "Energies are from the Fermi level, and states are counted down to −12 eV, or −17 for Sc 3d, Zr 4d and Zn 3d. A shell may have gaps between its marks, so its centre is a mean and needn't be a level. Weight in a distant band can pull a mark far out, and the centre too.", "Densities of states are of both spins, and are converged to about 5%, except beside narrow peaks and in dips. Those at the Fermi level are averaged over about 0.1 eV, so beside a steep edge they take in its tail.", "The rest of the states lies in shells that aren't named, such as most elements' outer s, or in no orbital, as between the atoms. Most metals' empty p shells aren't projected on, so their neighbours' counts and shares take in part of that weight.", "The d shell of Sc is wide enough to take in part of the neighbours' states, so its weight in the filled states and at the Fermi level can be too high.", "The remaining notes are on the crystal's structure and ground state.", "r²SCAN puts the magnetic metals Cr, Fe and Co too low in energy beside many of their compounds, so one that has been made can seem unstable, most of all where that element is among its competing phases.", "r²SCAN can give a metal moments that are too large, or that the real one lacks, and can choose the wrong order."], "values": {"filled_shells": {"Sc 3d": {"electrons_per_atom": 2.0, "centre_eV": -1.77, "lower_mark_eV": -4.3, "upper_mark_eV": -0.3}, "Zr 4d": {"electrons_per_atom": 3.5, "centre_eV": -1.92, "lower_mark_eV": -4.3, "upper_mark_eV": -0.4}, "Co 3d": {"electrons_per_atom": 7.8, "centre_eV": -2.32, "lower_mark_eV": -3.4, "upper_mark_eV": -1.3}, "Zn 3d": {"electrons_per_atom": 9.9, "centre_eV": -7.35, "lower_mark_eV": -7.4, "upper_mark_eV": -7.3}}, "states_at_the_fermi_level_per_eV_per_atom": 0.59, "mean_states_per_eV_per_atom_in_ranges_from_the_fermi_level": {"−1.5 to 0 eV": 0.8, "−0.3 to 0 eV": 0.54, "0 to 0.3 eV": 0.55, "0 to 1.5 eV": 0.78}, "shares_at_the_fermi_level_percent": {"Zr 4d": 39, "Sc 3d": 27, "Co 3d": 9, "Zn 3d": 1, "the rest": 24}, "states_at_the_fermi_level_per_eV_per_atom_of_its_element": {"Sc 3d": 0.64, "Zr 4d": 0.92, "Co 3d": 0.21, "Zn 3d": 0.016}}, "structure": {"cell": {"a": 6.522}, "sites": [["Sc", "4a", 0, 0, 0], ["Zr", "4b", 0.5, 0.5, 0.5], ["Co", "4c", 0.25, 0.25, 0.25], ["Zn", "4d", 0.75, 0.75, 0.75]], "relaxed_in": "r²SCAN", "starting_structure": "a calculated one from the Alexandria database"}, "ground_state": {"method": "r²SCAN", "program": "our DFT code", "energy_above_hull_meV_per_atom": 55, "magnetic_order": "ferromagnetic"}, "notes_on_the_results": {"notes": ["Within 1.5 eV of the Fermi level the density of states, per eV and atom and averaged over about 0.1 eV, is highest (1.85) at the lower end of that range. Within 1.5 eV of the Fermi level it is lowest (0.36) at +0.35 eV."]}, "run_times": {"this_property": ["Our DFT code, r²SCAN single point with density of states (4 atoms, 10×10×10 k-mesh, 17×17×17 k-mesh for the density of states, spin-polarised): 57 s on 4 vCPUs (Intel Xeon)."]}}